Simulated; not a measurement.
{"formula": "Fe2MnAl", "space_group": "P4mm", "property": "plasma frequency and Fermi velocity", "method": {"name": "r²SCAN", "program": "The DFT code and BoltzTraP2 26.3.1", "known_error": "In our tests on 28 metals, its plasma frequencies missed the measured ones by 13% in the median and were mostly too high, most of all in the magnets Fe and FeSn, at 1.7 and 2.6 times the measured."}, "notes": ["BoltzTraP2 interpolated the bands from 354 irreducible k-points. The sums over the Fermi surface are at 300 K, without spin–orbit coupling. The plasma frequency is Drude's, unscreened. All electrons are taken to have one mean free path λ, which isn't calculated. Correlations that make electrons heavier are left out.", "These are the figures of the magnetic order that is given, and can change much with that order.", "The remaining notes are on the crystal's structure and ground state.", "r²SCAN puts the magnetic metals Cr, Fe and Co too low in energy beside many of their compounds, so one that has been made can seem unstable, most of all where that element is among its competing phases.", "r²SCAN can give a metal moments that are too large, or that the real one lacks, and can choose the wrong order."], "caution": "The crystal's structure or ground state is in some doubt; see the notes after the results.", "values": {"plasma_frequency_eV": 4.97, "rms_fermi_velocity_1e5_m_per_s": 4.22, "resistivity_times_mean_free_path_1e-16_ohm_m2": 10.8, "lowest_plasma_frequency_eV": 4.96, "highest_plasma_frequency_eV": 4.97, "resistivity_times_mean_free_path_along_best_axis_1e-16_ohm_m2": 10.4, "resistivity_times_mean_free_path_along_worst_axis_1e-16_ohm_m2": 11.7, "spin_polarisation_of_current_percent": 68}, "structure": {"cell": {"a": 2.992, "c": 5.7}, "sites": [["Fe", "1a", 0, 0, 0], ["Fe", "1b", 0.5, 0.5, 0.2207], ["Mn", "1a", 0, 0, 0.4742], ["Al", "1b", 0.5, 0.5, 0.7486]], "relaxed_in": "r²SCAN", "starting_structure": "a calculated one from the Alexandria database"}, "ground_state": {"method": "r²SCAN", "program": "dft", "energy_above_hull_meV_per_atom": 51, "magnetic_order": "ferromagnetic"}, "notes_on_the_results": {"notes": ["The plasma frequency is 4.97 eV in the ab plane and 4.96 along c, with a root mean square of 4.97.", "The resistivity times λ is 10.4 × 10⁻¹⁶ Ω m² in the ab plane and 11.7 along c, with a harmonic mean of 10.8.", "The mean plasma frequency is 4.56 eV for the majority spin and 1.97 eV for the minority spin, which add in squares. In these sums the two spins have 0.18 and 0.50 states per eV and atom, with root-mean-square velocities of 7.55 and 1.95 × 10⁵ m/s. With one relaxation time, the current's spin polarisation is 68%, in favour of the majority spin.", "The remaining notes are on the crystal's structure and ground state.", "Another structure of this formula, one from the Materials Project in space group F-43m, lies 37 meV per atom below the crystal."]}, "run_times": {"this_property": ["r²SCAN single point with band energies (4 atoms, 3,872 k-points, bands at 140 k-points, spin-polarised): 58 s on 4 vCPUs (Intel Xeon).", "r²SCAN single point with band energies, 2 runs (4 atoms, 3,872 k-points, spin-polarised): 28 s (bands at 354 k-points) and 28 s (bands at 320 k-points) on 16 vCPUs (Intel Xeon).", "BoltzTraP2, band interpolation and Boltzmann transport, 2 runs (4 atoms, 9 bands): 15 s (354 irreducible k-points) and 20 s (140 irreducible k-points) on 4 vCPUs (AMD EPYC).", "Together these used 21 vCPU-minutes."]}}